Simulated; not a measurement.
{"formula": "FrCaBr3", "space_group": "Pm-3m", "property": "band gap", "method": {"name": "HSE06, without phonons or spin–orbit coupling, but for the values that name the coupling", "program": "dft"}, "notes": ["The change that spin–orbit coupling makes to the gap is from HSE06 made self-consistent with it.", "The remaining notes are on the crystal's structure and ground state.", "Nearly all the compounds of Fr from which the hull is built are copies of like elements' compounds, so a missing competing phase is likelier than usual."], "structure": {"cell": {"a": 5.674}, "sites": [["Fr", "1a", 0, 0, 0], ["Ca", "1b", 0.5, 0.5, 0.5], ["Br", "3c", 0, 0.5, 0.5]], "relaxed_in": "r²SCAN+rVV10", "starting_structure": "a guess, made by putting other elements into another crystal's structure, with its cell estimated from like compounds, by learned potentials and a fit to DFT's volumes"}, "values": {"band_gap_eV": 5.52, "gap_type": "indirect", "valence_top_at": "R", "conduction_bottom_at": "Γ", "least_direct_gap_eV": 5.74, "least_direct_gap_at": "Γ", "band_gap_with_spin_orbit_eV": 5.42, "least_direct_gap_with_spin_orbit_eV": 5.51}, "ground_state": {"method": "r²SCAN+rVV10", "program": "dft", "energy_above_hull_meV_per_atom": 0, "band_gap_eV": 4.99, "band_gap_with_spin_orbit_eV": 4.89, "magnetic_order": "none"}, "notes_on_the_results": {"on_the_method": {"known_error": "In our tests on ten ionic halides to which it gave 4 to 6 eV, HSE06 was 1.1 to 2.6 eV narrower than the measured band gap."}}, "run_times": {"this_property": ["HSE06 single point (5 atoms, 32 k-points): 6 s on 16 vCPUs (Intel Xeon).", "HSE06 single point with band energies (5 atoms, 3×3×3 k-mesh, bands at 1 k-point): 4 s on 16 vCPUs (AMD EPYC).", "HSE06+SOC single point with band energies (5 atoms, 3×3×3 k-mesh, bands at 1 k-point): 56 s on 32 vCPUs (AMD EPYC).", "Together these used 33 vCPU-minutes."]}}